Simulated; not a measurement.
{"formula": "Mo5MnRh6", "space_group": "Cmmm", "property": "magnetic ground state among collinear orders", "method": {"name": "r²SCAN", "program": "dft", "known_error": "On metals of V to Ni other than oxides and halides in our tests, it told rightly whether a magnet has a net moment or is an antiferromagnet in 82 of 96, made strong magnets' net moments 14% too large on average, and gave moments to 13 of 22 that have no magnetic order. Its competing phases and elements may have used any of our builds. Put on one zero, their energies agreed within 0.13 meV per atom in nine of ten, but about one magnetic run in fifty ended in another state."}, "notes": ["The moments are spins alone, and a site's is that within a sphere whose radius is about 0.4 of its atom's shortest bond.", "A label such as Mo1 counts that element's sites, in the structure's order.", "Plain r²SCAN's moments in the antiferromagnetic metals that we tested were about right where the measured ones are large, but 1 to 2 μB too high where those are about 2 μB or less. Plain r²SCAN also gives moments, small or large, to many metals that have no magnetic order."], "caution": "Some of these results are doubtful; see the notes after them.", "values": {"magnetic_order": "antiferromagnetic", "kind_of_order_is_decided_in_this_method": true, "net_moment_μB_per_formula_unit": 0.0, "site_moments_μB": {"Mo1": [0.13, -0.13], "Mo2": [0.14, -0.14], "Mo3": [0.33, -0.33], "Mn": [3.64, -3.64], "Rh1": [0.04, -0.04]}, "list_of_orders": [{"order": "the ground state's order (spins opposed in none of the Mn–Mn pairs at 3.88 Å, all at 6.12 Å and none at 7.69 Å)", "energy_meV_per_magnetic_atom": -81}, {"order": "spins opposed in none of the Mn–Mn pairs at 3.88 Å, all at 6.12 Å and all at 7.69 Å", "energy_meV_per_magnetic_atom": -50}, {"order": "spins opposed in all of the Mn–Mn pairs at 3.88 Å, half at 6.12 Å and none at 7.69 Å", "energy_meV_per_magnetic_atom": -24}, {"order": "spins opposed in all of the Mn–Mn pairs at 3.88 Å, half at 6.12 Å and all at 7.69 Å", "energy_meV_per_magnetic_atom": -12.9}, {"order": "parallel spins", "energy_meV_per_magnetic_atom": 0}]}, "structure": {"cell": {"a": 3.875, "b": 11.578, "c": 7.697}, "sites": [["Mo", "2a", 0, 0, 0], ["Mo", "4i", 0, 0.3319, 0], ["Mo", "4j", 0, 0.33, 0.5], ["Mn", "2d", 0, 0, 0.5], ["Rh", "4l", 0, 0.5, 0.2521], ["Rh", "8n", 0, 0.167, 0.2492]], "relaxed_in": "r²SCAN", "starting_structure": "a calculated one from the Alexandria database"}, "ground_state": {"method": "r²SCAN", "program": "dft", "energy_above_hull_meV_per_atom": 41}, "notes_on_the_results": {"notes": ["By their coarse meshes of k-points, the list's energies can be several meV off.", "Spins are parallel out to 3.88 Å, and opposed in all of the Mn–Mn pairs at 6.10 Å and in none at 7.70 Å. The spins form alternating (010) layers, 5.8 Å apart.", "This is the lowest state found from six collinear starts. The list's distances and energies, per Mn, are from rougher runs with fewer k-points, on the structure relaxed from parallel spins. With the two compared states relaxed and with the full k-points, this state lies 79 meV per Mn below parallel spins. The list leaves out further states, from +36 up."]}}